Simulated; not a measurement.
{"formula": "Sr7Ag2Au2", "space_group": "Imm2", "property": "orbital make-up of the electronic states", "method": {"name": "r²SCAN, with Löwdin's projections of the states", "program": "our DFT code", "known_error": "In our tests on 61 crystals, our DFT code and VASP agreed within 0.05 eV on a centre and 1 point on a share nine times in ten, but another choice of orbitals often changes a share by 10 to 60% of itself, and typically moves a centre by 0.1 eV, or by 0.3 for an early metal's d and 0.7 for a metal's p."}, "notes": ["Our DFT code projects the states on free atoms' orbitals, made orthogonal by Löwdin's method, and our own script averages over energy, so counts and shares are approximate.", "A shell's centre is the mean energy of the middle 80% of its filled states, over all its element's atoms, and its marks are the means around their 10% and 90% points. Its count includes its share of the bonds, so a formally empty shell has one too.", "Energies are from the Fermi level, and states are counted down to −12 eV. A shell may have gaps between its marks, so its centre is a mean and needn't be a level. Weight in a distant band can pull a mark far out, and the centre too.", "Densities of states are of both spins, and are converged to about 5%, except beside narrow peaks and in dips. Those at the Fermi level are averaged over about 0.1 eV, so beside a steep edge they take in its tail.", "The rest of the states lies in shells that aren't named, such as most elements' outer s, or in no orbital, as between the atoms. Most metals' empty p shells aren't projected on, so their neighbours' counts and shares take in part of that weight.", "The empty d shell of Sr is projected on for the shares, and not for the counts.", "The d shell of Sr is wide enough to take in part of the neighbours' states, so its weight at the Fermi level can be too high.", "These states are calculated without spin–orbit coupling, which would split Au 5d."], "structure": {"cell": {"a": 4.391, "b": 17.118, "c": 10.594}, "sites": [["Sr", "2a", 0, 0, 0], ["Sr", "4d", 0, 0.115, 0.396], ["Sr", "4d", 0, 0.3102, 0.6047], ["Sr", "4d", 0, 0.3663, 0.2415], ["Ag", "2a", 0, 0, 0.6617], ["Ag", "2b", 0, 0.5, 0.7271], ["Au", "4d", 0, 0.2413, 0.8963]], "relaxed_in": "r²SCAN", "starting_structure": "a calculated one from the Alexandria database"}, "values": {"filled_shells": {"Ag 4d": {"electrons_per_atom": 9.9, "centre_eV": -5.02, "lower_mark_eV": -5.1, "upper_mark_eV": -4.9}, "Au 5d": {"electrons_per_atom": 9.9, "centre_eV": -4.65, "lower_mark_eV": -4.8, "upper_mark_eV": -4.5}}, "states_at_the_fermi_level_per_eV_per_atom": 0.63, "mean_states_per_eV_per_atom_in_ranges_from_the_fermi_level": {"−1.5 to 0 eV": 0.52, "−0.3 to 0 eV": 0.56, "0 to 0.3 eV": 0.86, "0 to 1.5 eV": 0.99}, "shares_at_the_fermi_level_percent": {"Sr 4d": 65, "Au 5d": 1, "Ag 4d": 1, "the rest": 33}, "states_at_the_fermi_level_per_eV_per_atom_of_its_element": {"Sr 4d": 0.64, "Ag 4d": 0.021, "Au 5d": 0.033}}, "ground_state": {"method": "r²SCAN", "program": "our DFT code", "energy_above_hull_meV_per_atom": 34, "magnetic_order": "none"}, "notes_on_the_results": {"notes": ["Within 1.5 eV of the Fermi level the density of states, per eV and atom and averaged over about 0.1 eV, is highest (1.20) at +0.50 eV. Within 1.5 eV of the Fermi level it is lowest (0.26) at −0.70 eV."]}, "run_times": {"this_property": ["Our DFT code, r²SCAN single point with density of states, 2 runs (11 atoms, 9×9×9 k-mesh, 16×16×16 k-mesh for the density of states): 4.1 to 5.2 min each on 16 vCPUs (AMD EPYC).", "Of these, the runs added for the analysis of the shells (methods run: r²SCAN) used 66 vCPU-minutes.", "Of these, the runs added for the analysis of the Fermi level (methods run: r²SCAN) used 83 vCPU-minutes.", "A calculation may also rest on runs that weren't added for it."]}}